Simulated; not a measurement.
{"formula": "Y5Cr2C7", "space_group": "Cmmm", "property": "magnetic moments under pressure", "method": {"name": "r²SCAN, from cells of slightly less and more volume with the shape and atoms relaxed, at 0 K", "program": "dft", "known_error": "In our tests of r²SCAN on three strongly magnetic metals, the net moment's fall with pressure was within 12% of the measured one in two of them, but three times too small in YFe₂, and in 29 crystals whose d ln m/d ln V was 1 or more, another meta-GGA found no magnetic order in half, and typically differed by a factor of two in the rest."}, "notes": ["The remaining notes are on the crystal's structure and ground state.", "r²SCAN puts the magnetic metals Cr, Fe and Co too low in energy beside many of their compounds, so one that has been made can seem unstable, most of all where that element is among its competing phases.", "r²SCAN can give a metal moments that are too large, or that the real one lacks, and can choose the wrong order."], "structure": {"cell": {"a": 7.823, "b": 14.47, "c": 3.492}, "sites": [["Y", "2a", 0, 0, 0], ["Y", "8q", 0.2047, 0.3685, 0.5], ["Cr", "4i", 0, 0.2094, 0], ["C", "2b", 0.5, 0, 0], ["C", "4e", 0.25, 0.25, 0], ["C", "4g", 0.3278, 0, 0], ["C", "4j", 0, 0.1298, 0.5]], "relaxed_in": "r²SCAN", "starting_structure": "a guess, made by putting other elements into a structure that a learned potential had relaxed, and scaling its cell"}, "values": {"log_moment_slope_with_log_volume": 1.92, "hydrostatic_bulk_modulus_GPa": 121}, "ground_state": {"method": "r²SCAN", "program": "dft", "energy_above_hull_meV_per_atom": 50, "magnetic_order": "antiferromagnetic"}, "notes_on_the_results": {"notes": ["With 2% less and more volume (steps of 0.02 in ln V), and the shape and atoms relaxed, in the same magnetic order, the pressure changes by +2.52 and −2.33 GPa, which is a bulk modulus of 121 GPa. Each 1% of volume changes a by 0.34%, b by 0.29% and c by 0.38%.", "The integral of the spin density's size, which is 0.43 μB per atom, changes by −3.97% when squeezed and by +3.69% when stretched, so d ln m/d ln V is 1.92."]}, "run_times": {"this_property": ["r²SCAN relaxation in a fixed cell, 6 runs (28 atoms, 220 k-points, spin-polarised): from 64 s (3 steps) to 1.9 min (2 steps) on 16 vCPUs, summing to 7.9 min."]}}